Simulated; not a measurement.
{"formula": "Sc5InGa2", "space_group": "I4/mcm", "property": "Bader charges", "method": {"name": "r²SCAN, with Bader's analysis of the density", "program": "our DFT code", "known_error": "In our tests on over 100 crystals, our DFT code's and VASP's mean charges of an element differed by 0.01 e in the median, and by about 0.3 e at most, in perchlorates, where our DFT code's match a calculation with all the electrons."}, "notes": ["Sites are numbered by element in the order of the structure's list, and are given only where an element's atoms differ by 0.05 e or more.", "A Bader charge is not an oxidation state: in a salt it's usually smaller, and in an alloy it also counts how the atoms share the space.", "Our own script averages the atoms' charges, and gives any maximum of the density on a bond between two like atoms of a non-metal or metalloid to those atoms.", "Electrons between the atoms, as in an electride, count as an atom's unless the density has a maximum there."], "caution": "The crystal's structure or ground state is in some doubt; see the notes after the results.", "values": {"mean_charges_e": {"Sc": 1.36, "In": -2.61, "Ga": -2.09}, "charges_of_unlike_sites_e": {"Sc1": 1.43, "Sc2": 1.34}, "mean_basin_volumes_Å3": {"Sc": 14.3, "In": 43.1, "Ga": 30.2}}, "structure": {"cell": {"a": 7.28, "c": 13.215}, "sites": [["Sc", "4c", 0, 0, 0], ["Sc", "16l", 0.1656, 0.6656, 0.1424], ["In", "4a", 0, 0, 0.25], ["Ga", "8h", 0.3716, 0.8716, 0]], "relaxed_in": "r²SCAN", "starting_structure": "a calculated one from the Alexandria database"}, "ground_state": {"method": "r²SCAN", "program": "our DFT code", "energy_above_hull_meV_per_atom": 12, "magnetic_order": "ferromagnetic", "kind_of_order_is_decided_in_this_method": false}, "notes_on_the_results": {"notes": ["The remaining notes are on the crystal's structure and ground state.", "The magnetic order is undecided, since the lowest states are too close to rank with confidence. DFT often gives a metal weak moments that the real one lacks, so this one's may not be real."]}, "run_times": {"this_property": ["Our DFT code, r²SCAN single point with Bader charges (16 atoms, 256 k-points, spin-polarised): 43 s on 16 vCPUs (AMD EPYC)."]}}